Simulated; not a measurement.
{"formula": "Na3La2ScSe6", "space_group": "C2/m", "property": "orbital make-up of the electronic states", "method": {"name": "r²SCAN+rVV10, with Löwdin's projections of the states", "program": "our DFT code", "known_error": "In our tests on 61 crystals, our DFT code and VASP agreed within 0.05 eV on a centre and 1 point on a share nine times in ten, but another choice of orbitals often changes a share by 10 to 60% of itself, and typically moves a centre by 0.1 eV, or by 0.3 for an early metal's d and 0.7 for a metal's p."}, "notes": ["Our DFT code projects the states on free atoms' orbitals, made orthogonal by Löwdin's method, and our own script averages over energy, so counts and shares are approximate.", "A shell's centre is the mean energy of the middle 80% of its filled states, over all its element's atoms, and its marks are the means around their 10% and 90% points. Its count includes its share of the bonds, so a formally empty shell has one too.", "The shares of the highest filled and the lowest empty state are means over any states that are degenerate with them. Those within 0.3 eV can differ, since a flatter band nearby can outweigh that state.", "The rest of the states lies in shells that aren't named, such as most elements' outer s, or in no orbital, as between the atoms. Most metals' empty p shells aren't projected on, so their neighbours' counts and shares take in part of that weight.", "The d shells of La and Sc are wide enough to take in part of the neighbours' states, so their weight in the filled states can be too high.", "The f shell of La is empty in the free atom, so its count is mixed in from other states, and its weight in the filled states depends much on the projection.", "These states are calculated without spin–orbit coupling, which would split Se 4p.", "The remaining notes are on the crystal's structure and ground state.", "The gap in r²SCAN+rVV10 is typically 20 to 30% too narrow, by our tests."], "values": {"filled_shells": {"La 5d": {"electrons_per_atom": 1.8, "centre_eV": null, "lower_mark_eV": null, "upper_mark_eV": -0.8}, "La 4f": {"electrons_per_atom": 0.2, "centre_eV": -0.82, "lower_mark_eV": -3.7, "upper_mark_eV": -0.2}, "Sc 3d": {"electrons_per_atom": 1.6, "centre_eV": null, "lower_mark_eV": null, "upper_mark_eV": -0.9}, "Se 4p": {"electrons_per_atom": 4.9, "centre_eV": -1.39, "lower_mark_eV": -2.6, "upper_mark_eV": -0.4}}, "shares_within_0.3_eV_of_the_valence_band_top_percent": {"Se 4p": 91, "La 4f": 4, "La 5d": 2, "Sc 3d": 1, "the rest": 2}, "shares_within_0.3_eV_of_the_conduction_band_bottom_percent": {"La 5d": 41, "Sc 3d": 41, "Se 4p": 8, "La 4f": 2, "the rest": 8}, "shares_of_the_highest_filled_state_percent": {"Se 4p": 92, "La 4f": 6, "the rest": 2}, "shares_of_the_lowest_empty_state_percent": {"La 5d": 44, "Sc 3d": 40, "Se 4p": 6, "the rest": 9}}, "structure": {"cell": {"a": 7.294, "b": 12.64, "c": 7.268, "beta": 109.67}, "sites": [["Na", "2a", 0, 0, 0], ["Na", "4g", 0, 0.332, 0], ["La", "4h", 0, 0.1665, 0.5], ["Sc", "2d", 0, 0.5, 0.5], ["Se", "4i", 0.2685, 0, 0.7321], ["Se", "8j", 0.2338, 0.3447, 0.7356]], "relaxed_in": "r²SCAN+rVV10", "starting_structure": "a calculated one from the Alexandria database"}, "ground_state": {"method": "r²SCAN+rVV10", "program": "our DFT code", "energy_above_hull_meV_per_atom": 24, "magnetic_order": "none"}, "notes_on_the_results": {"notes": ["Part of La 5d lies far down, among the s bands, which pull its lower mark down to −10.8 eV, and can pull its centre too, which comes out at −2.60 eV, so neither is given as a value.", "Part of Sc 3d lies far down, among the s bands, which pull its lower mark down to −6.8 eV, and can pull its centre too, which comes out at −1.65 eV, so neither is given as a value.", "Energies are from the valence-band top, and states are counted down to −12 eV, or −17 for La 5d, Sc 3d and Se 4p. A shell may have gaps between its marks, so its centre is a mean and needn't be a level. Weight in a distant band can pull a mark far out, and the centre too."]}, "run_times": {"this_property": ["Our DFT code, r²SCAN+rVV10 single point with density of states (12 atoms, 4×4×4 k-mesh, 648-point k-mesh for the density of states): 21 s on 16 vCPUs (AMD EPYC)."]}}